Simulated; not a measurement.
{"formula": "Ba3In2(PO4)4", "space_group": "P2_1/c", "property": "surface energy and band edges", "of": {"face": "(1 0 0)", "termination": "O (out of PO), with O at 1.23 Å, P (out of PO) at 1.42 Å and O at 2.01 Å beneath it as cut"}, "method": {"name": "r²SCAN on a slab, with HSE06 for the band edges that are marked so", "program": "dft", "known_error": "In our tests on ten faces, ionisation energies were on average 0.4 eV off in HSE06 and 0.8 in r²SCAN, and up to 1.1 and 1.7 too low (MgO), and seven faces' affinities 0.3 and 0.4 eV off on average, and up to 0.9 and 1.2; the surface energy is untested."}, "notes": ["The band edges are the crystal's own, and leave out the face's states in the gap.", "The cut isn't flat, but goes round some atoms.", "The cut breaks 9.0 Ba–O (2.74 to 3.23 Å) and 4.5 In–O (2.14 Å) bonds per nm², for the two new faces together.", "The slab is bare and stoichiometric. A learned potential (PET-OMat) chose its cut and starting positions, from which r²SCAN relaxed it, with its middle held. A reconstruction may have been missed.", "The remaining notes are on the crystal's structure and ground state.", "The gap in r²SCAN is typically 20 to 30% too narrow, by our tests."], "values": {"surface_energy_J_per_m2": 1.03, "ionisation_energy_eV": 8.97, "electron_affinity_eV": 4.21, "ionisation_energy_hse06_eV": 9.84, "electron_affinity_hse06_eV": 3.95, "gap_at_face_eV": 3.02, "filled_surface_states_above_valence_top_eV": 1.39, "empty_surface_states_below_conduction_bottom_eV": 0.35, "tensile_surface_stress_averaged_over_directions_N_per_m": 0.5, "outer_atoms_move_out_from_slab_middle_A": {"O": -0.15}}, "structure": {"cell": {"a": 8.781, "b": 9.673, "c": 9.177, "beta": 114.71}, "sites": [["Ba", "2a", 0, 0, 0], ["Ba", "4e", 0.2705, 0.1823, 0.4373], ["In", "4e", 0.2593, 0.6292, 0.2601], ["P", "4e", 0.0432, 0.6308, 0.8623], ["P", "4e", 0.4157, 0.5855, 0.679], ["O", "4e", 0.0356, -0.0085, 0.7193], ["O", "4e", 0.0849, 0.7039, 0.733], ["O", "4e", 0.081, 0.221, 0.6046], ["O", "4e", 0.2019, 0.5918, 0.0118], ["O", "4e", 0.2942, 0.623, 0.5063], ["O", "4e", 0.341, 0.0366, 0.232], ["O", "4e", 0.4068, 0.0554, 0.8098], ["O", "4e", 0.4396, 0.7131, 0.7908]], "relaxed_in": "r²SCAN", "starting_structure": "a calculated one from the Materials Project", "slab": {"atoms": 150, "thickness_A": 23.9, "surface_cell": {"a": 9.18, "b": 9.67, "gamma": 90.0}}}, "ground_state": {"method": "r²SCAN", "program": "dft", "energy_above_hull_meV_per_atom": 0, "magnetic_order": "none"}, "run_times": {"this_property": ["The learned potential PET-OMat, first guess at the structure, which DFT may not use (50 atoms): 26 s on 4 vCPUs (AMD EPYC).", "The learned potential PET-OMat, screening and relaxations of candidate slabs, 4 runs: from 3.2 min (at most 128 atoms, 1 face) to 15 min (at most 200 atoms, 7 faces) on 16 vCPUs, summing to 32 min.", "r²SCAN relaxation in a fixed cell, 5 runs (4 k-points, cell with vacuum): from 59 s (100 atoms, 9 steps) to 2.2 min (150 atoms, 7 steps) on 16 vCPUs (AMD EPYC), summing to 8.2 min.", "r²SCAN single point, 13 runs: from 11 s (50 atoms, 3×3×3 k-mesh) to 12 min (150 atoms, 42 k-points, cell with vacuum) on 16 vCPUs, summing to 27 min.", "r²SCAN single point with band energies, 3 runs: from 12 s (50 atoms, 20 k-points, bands at 1 k-point) to 4.7 min (150 atoms, 9 k-points, bands at 17 k-points, cell with vacuum) on 16 vCPUs (AMD EPYC), summing to 7.5 min.", "r²SCAN single point with band energies (50 atoms, 8 k-points, bands at 1 k-point): 22 s on 4 vCPUs (AMD EPYC).", "HSE06 single point (50 atoms, 8 k-points): 20 s on 32 vCPUs (AMD EPYC).", "HSE06 single point, 2 runs (100 atoms, 4 k-points, cell with vacuum): 2.5 to 3.0 min each on 16 vCPUs (AMD EPYC).", "Together these used 22 vCPU-hours.", "These runs were for 4 cuts of its faces together."]}}